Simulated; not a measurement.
{"material": "amorphous SiO₂/largely crystalline HfO₂ with an oxide layer of 50% Sr and 50% Zr, at 10.9×10¹⁴ cations/cm²", "family": "thinner and thicker dipole layers between amorphous silica and largely crystalline hafnia", "design": {"dopant": "Zr", "codopant": "Sr", "share": 50, "cations": 12}, "added_cations_1e14_per_cm2": {"Sr": 5.44, "Zr": 5.44}, "method": "Learned potentials made this structure. NEP89 quenched the two films, and PET-MAD relaxed them, and then, with every mass set to 25 u, melted the middle of the stack at 5000 K, held it at 3200 K for 4.5 ps, cooled it to 1400 K in 9 ps and then to 100 K, and relaxed it. r²SCAN at 500 eV (PAW, Γ point, dipole correction) then relaxed it for up to 12 steps, towards 0.12 eV/Å. Atoms tagged 0 stayed where the potentials put them, and those tagged 2 moved as one body. The undoped stacks' and crystalline oxides' values were calculated beforehand in the DFT code, with the same PAW files. A threshold shift is the vacuum step of a blank, which is the same stack with a layer of HfO₂, less this stack's. The blank's layer has as many cations as this one. What HSE06 adds to the blank is taken from a blank with eight. No cell was tested for whether bonds still join the silica to the hafnia.", "check_against_measurements": "At this dose the method failed its check. With La, Al and Y, mean shifts from the blank were 0.37 V off, where predicting no shift gives 0.29, though the three came out in the measured order. From the stack with no layer, which wasn't the check's zero, they were 0.20 V off. The measured values were interpolated or scaled from other doses, and the other elements and quantities are unchecked at this one. Measured with Sr alone, in other stacks: the most negative of five caps of unknown dose (Kirsch et al., Applied Physics Letters, 2008), whose shifts were 0.25 to 0.6 V in size (Sivasubramani et al., VLSI Symposium 2007). No measured shift was compared for Zr.", "limits": "There is no silicon channel, gate metal or fixed charge, and the layer was put at the interface by hand. The potentials have no explicit long-range electrostatics. PET-MAD's energies favour large dipoles more than r²SCAN's do, so it probably exaggerates differences between layers. The slab's free faces can set its gap. The melt's height is fixed by an assumed volume for each oxide, which the added thickness mostly repeats.", "note": "This is one small glass. Its step scatters from glass to glass by 0.6 to 1.2 V, depending on the layer, so only the mean of many is a prediction. A state's shares are as the DFT code divides it among the atoms, and another division would give other shares.", "zero_of_the_shifts": "The blank only adds HfO₂ to HfO₂, which should shift nothing, yet its vacuum step lies 0.41 ± 0.05 V from that of the stack with no layer, for an unknown cause. So the zero of these shifts is unsure by about that much, and those from the blank were mostly more negative than the measured ones.", "threshold_shift_of_all_cells_V": {"mean": -0.906, "standard_error": 0.074, "cells": 127, "mean_from_the_stack_with_no_layer": -0.501}, "r2SCAN": {"vacuum_step_hafnia_less_silica_eV": -1.365, "slab_gap_eV": 4.086, "highest_filled_state_shares": {"Si": 0.01, "O": 0.94, "Hf": 0.0, "Sr": 0.01, "Zr": 0.04}, "lowest_empty_state_shares": {"Si": 0.0, "O": 0.41, "Hf": 0.54, "Sr": 0.0, "Zr": 0.04}, "threshold_shift_V": -0.78, "largest_force_left_eV_per_angstrom": 0.276, "dopants": {"Sr": {"effective_coordination_number": 5.18, "oxygen_bond_angstrom": 2.516, "share_of_its_oxygens_on_Si": 0.44, "share_of_its_oxygens_on_Hf": 0.44}, "Zr": {"effective_coordination_number": 4.75, "oxygen_bond_angstrom": 2.044, "share_of_its_oxygens_on_Si": 0.29, "share_of_its_oxygens_on_Hf": 0.54}}, "Si_O_Si_bridges": 41, "oxygens_on_one_Si": 14, "O_O_bonds": 0}, "structure_from_the_learned_potentials": {"cell_angstrom": [10.5, 10.5, 30.0], "elements": "Si O O Si O O Si O O O O O O O O O O O Si Si O Si O O O O Si Si O O Si O O Si Si O Si O Si Si O O O O Si Si O O O O O O O Si Si O O O Si Si Si O O Si O O O Si O O O Si O Hf Hf O Hf O O O Hf O O Hf O O O O O O Hf Hf Hf O O O O Hf O Hf Hf O O Hf Hf O O Hf O Hf Hf O Hf O Hf O Hf O O O O O Hf O O Hf O O O Hf O O O O O O O O O O O Hf O Hf O Sr O Zr Zr Zr O O O O O O Zr O O O O O Zr Zr O Sr Sr Sr O O O Sr Sr O", "tags": "110110010111001001101111011001000100010100000111100100100011011010001010111222122112212221121211222211121221122221121111221122121121211221221112111111111111111111111111111111", "positions_angstrom": [[2.835, 9.618, 10.795], [3.388, 6.839, 9.438], [6.627, 9.704, 5.17], [1.533, 1.495, 11.934], [3.192, 4.312, 14.65], [6.718, 4.893, 7.364], [4.509, 2.993, 8.077], [5.897, 2.906, 8.922], [7.6, 8.615, 7.462], [2.135, 2.657, 12.887], [2.518, 6.012, 11.73], [7.051, 10.074, 9.765], [5.556, 5.339, 5.027], [1.045, 4.351, 5.688], [3.963, 9.904, 9.677], [8.348, 3.036, 8.028], [1.243, 9.675, 5.301], [7.319, 4.775, 9.971], [0.993, 5.96, 11.192], [0.204, 8.68, 6.078], [2.628, 0.265, 11.907], [6.873, 0.107, 15.221], [3.851, 1.718, 14.714], [1.36, 9.467, 10.054], [4.457, 6.346, 7.147], [5.713, 10.013, 14.24], [3.724, 6.83, 11.028], [7.862, 9.688, 6.247], [9.864, 2.401, 5.991], [0.846, 4.609, 10.332], [4.021, 10.445, 8.187], [7.293, 3.114, 5.579], [2.915, 6.08, 5.054], [0.552, 3.152, 9.665], [3.371, 5.82, 8.209], [4.822, 3.277, 6.498], [7.117, 3.914, 8.608], [9.242, 8.83, 9.644], [1.555, 5.878, 5.943], [6.764, 6.202, 10.652], [3.652, 4.265, 8.627], [3.831, 10.454, 5.066], [1.917, 5.953, 7.525], [3.85, 1.557, 8.276], [6.113, 4.17, 6.026], [2.661, 2.825, 14.421], [6.974, 7.364, 9.574], [0.562, 7.08, 10.068], [7.688, 1.426, 14.942], [1.891, 1.73, 5.92], [5.171, 9.845, 7.205], [1.512, 2.039, 10.384], [8.015, 0.734, 6.736], [0.844, 2.901, 6.424], [10.13, 6.622, 14.11], [9.223, 9.119, 5.569], [2.683, 10.059, 7.351], [0.941, 3.118, 8.038], [0.299, 8.49, 9.287], [7.621, 8.772, 9.096], [2.395, 0.167, 5.865], [5.194, 6.168, 11.111], [5.934, 0.119, 16.633], [8.362, 2.306, 6.557], [0.092, 0.995, 12.458], [4.749, 7.971, 5.148], [0.517, 7.113, 5.686], [4.431, 6.442, 5.532], [0.044, 5.91, 12.555], [0.293, 8.938, 7.685], [9.574, 2.846, 10.23], [5.069, 9.499, 5.606], [7.687, 3.985, 20.584], [6.563, 2.152, 20.772], [9.204, 0.409, 19.74], [3.754, 9.082, 23.154], [4.871, 7.334, 23.442], [6.236, 0.331, 24.915], [8.139, 4.349, 17.659], [3.752, 5.587, 23.154], [4.869, 0.332, 23.44], [5.269, 5.208, 19.211], [8.382, 7.292, 17.55], [7.535, 9.076, 24.543], [3.754, 2.085, 23.152], [0.074, 9.302, 19.37], [9.004, 5.58, 23.154], [6.28, 2.077, 22.956], [8.679, 0.326, 24.965], [6.092, 4.655, 15.783], [9.442, 7.542, 19.296], [2.286, 9.081, 24.547], [1.211, 5.588, 20.826], [3.43, 3.834, 24.966], [2.331, 5.397, 19.104], [2.442, 3.844, 21.056], [8.679, 3.825, 24.964], [4.869, 3.835, 23.44], [8.684, 7.328, 24.971], [7.531, 2.076, 24.541], [3.895, 0.348, 19.546], [0.058, 1.988, 19.276], [3.162, 6.593, 16.734], [2.283, 2.083, 24.542], [6.905, 8.785, 17.427], [0.987, 3.833, 24.916], [9.006, 9.076, 23.153], [1.429, 9.005, 20.92], [5.187, 2.096, 19.262], [10.123, 7.328, 23.446], [10.119, 3.828, 23.441], [1.034, 9.071, 22.963], [7.534, 5.577, 24.543], [10.402, 0.417, 21.364], [6.553, 9.04, 20.793], [3.435, 7.335, 24.973], [1.32, 2.089, 20.938], [5.186, 3.765, 21.327], [7.688, 0.341, 21.094], [2.661, 9.215, 19.163], [6.282, 9.074, 22.959], [6.242, 7.328, 24.916], [3.741, 3.832, 19.43], [10.387, 3.737, 21.219], [6.237, 3.831, 24.914], [2.283, 5.583, 24.546], [2.49, 0.296, 21.11], [1.03, 2.076, 22.958], [7.994, 1.959, 19.116], [9.317, 3.717, 19.226], [6.282, 5.578, 22.958], [10.095, 5.624, 19.45], [1.032, 5.577, 22.96], [3.301, 0.362, 17.371], [2.282, 9.394, 15.478], [3.43, 0.334, 24.965], [9.003, 2.076, 23.15], [8.062, 9.321, 19.077], [0.992, 7.328, 24.921], [0.988, 0.333, 24.916], [5.485, 9.232, 19.029], [6.39, 5.556, 20.835], [10.35, 7.445, 21.255], [10.12, 0.327, 23.441], [4.889, 6.886, 13.95], [10.228, 10.49, 14.685], [0.658, 6.07, 15.233], [1.418, 5.694, 17.095], [7.646, 5.747, 16.378], [4.42, 5.768, 15.346], [1.458, 2.314, 15.402], [0.673, 7.46, 17.763], [0.363, 3.891, 17.597], [2.613, 1.975, 19.318], [2.369, 7.261, 20.997], [7.655, 6.293, 11.951], [1.54, 2.269, 17.436], [0.432, 0.378, 17.131], [3.163, 3.566, 17.464], [9.868, 8.172, 13.902], [8.667, 5.892, 14.576], [7.653, 7.173, 20.37], [3.973, 10.442, 15.466], [1.578, 9.33, 17.406], [7.868, 9.371, 15.675], [6.39, 2.622, 17.082], [8.993, 0.599, 10.618], [6.986, 7.877, 13.603], [5.288, 7.38, 21.286], [3.485, 8.343, 11.557], [6.016, 7.218, 16.603], [3.974, 7.211, 19.034], [8.79, 4.225, 12.152], [5.17, 0.25, 21.202]]}, "structure_after_r2SCAN": {"cell_angstrom": [10.5, 10.5, 30.0], "elements": "Si O O Si O O Si O O O O O O O O O O O Si Si O Si O O O O Si Si O O Si O O Si Si O Si O Si Si O O O O Si Si O O O O O O O Si Si O O O Si Si Si O O Si O O O Si O O O Si O Hf Hf O Hf O O O Hf O O Hf O O O O O O Hf Hf Hf O O O O Hf O Hf Hf O O Hf Hf O O Hf O Hf Hf O Hf O Hf O Hf O O O O O Hf O O Hf O O O Hf O O O O O O O O O O O Hf O Hf O Sr O Zr Zr Zr O O O O O O Zr O O O O O Zr Zr O Sr Sr Sr O O O Sr Sr O", "tags": "110110010111001001101111011001000100010100000111100100100011011010001010111222122112212221121211222211121221122221121111221122121121211221221112111111111111111111111111111111", "positions_angstrom": [[2.892, 9.584, 10.787], [3.442, 6.866, 9.414], [6.627, 9.704, 5.17], [1.762, 1.633, 11.763], [4.18, 4.589, 13.725], [6.718, 4.893, 7.364], [4.509, 2.993, 8.077], [5.896, 2.908, 8.914], [7.6, 8.615, 7.462], [2.687, 2.828, 12.35], [2.618, 6.046, 11.69], [7.192, 10.16, 9.744], [5.556, 5.339, 5.027], [1.045, 4.351, 5.688], [4.008, 9.907, 9.673], [8.348, 3.036, 8.028], [1.243, 9.675, 5.301], [7.349, 4.792, 9.924], [1.138, 5.907, 11.05], [0.204, 8.68, 6.078], [2.655, 0.242, 11.894], [7.785, 0.778, 14.634], [4.632, 1.972, 13.952], [1.424, 9.403, 10.06], [4.457, 6.346, 7.147], [6.722, 10.523, 13.665], [3.831, 6.839, 10.99], [7.862, 9.688, 6.247], [9.864, 2.401, 5.991], [1.176, 4.565, 10.196], [4.021, 10.445, 8.187], [7.293, 3.114, 5.579], [2.915, 6.08, 5.054], [0.609, 3.169, 9.634], [3.371, 5.82, 8.209], [4.822, 3.277, 6.498], [7.117, 3.914, 8.608], [9.312, 8.844, 9.68], [1.555, 5.878, 5.943], [6.859, 6.159, 10.694], [3.652, 4.265, 8.627], [3.831, 10.454, 5.066], [1.917, 5.953, 7.525], [3.85, 1.557, 8.276], [6.113, 4.17, 6.026], [3.492, 3.145, 13.73], [7.078, 7.44, 9.73], [0.606, 7.012, 9.959], [8.258, 2.251, 14.308], [1.891, 1.73, 5.92], [5.171, 9.845, 7.205], [1.52, 1.916, 10.185], [8.015, 0.734, 6.736], [0.844, 2.901, 6.424], [10.642, 6.797, 13.783], [9.223, 9.119, 5.569], [2.683, 10.059, 7.351], [0.941, 3.118, 8.038], [0.342, 8.464, 9.276], [7.692, 8.809, 9.111], [2.395, 0.167, 5.865], [5.268, 6.136, 11.085], [6.86, 0.739, 16.053], [8.362, 2.306, 6.557], [0.351, 1.358, 12.488], [4.749, 7.971, 5.148], [0.517, 7.113, 5.686], [4.431, 6.442, 5.532], [0.214, 5.804, 12.405], [0.293, 8.938, 7.685], [9.657, 2.99, 10.292], [5.069, 9.499, 5.606], [8.774, 4.609, 20.122], [7.652, 2.783, 20.268], [10.297, 1.038, 19.263], [4.874, 9.705, 22.631], [5.991, 7.956, 22.92], [7.356, 0.954, 24.392], [9.066, 4.988, 17.312], [4.872, 6.21, 22.632], [5.989, 0.955, 22.918], [6.375, 5.815, 18.645], [9.36, 7.991, 17.03], [8.654, 9.699, 24.021], [4.874, 2.708, 22.63], [1.165, 9.928, 18.907], [10.124, 6.202, 22.632], [7.4, 2.7, 22.434], [9.798, 0.949, 24.443], [6.783, 5.264, 15.518], [10.498, 8.193, 18.756], [3.406, 9.704, 24.025], [2.315, 6.2, 20.291], [4.55, 4.457, 24.444], [3.394, 5.98, 18.559], [3.54, 4.453, 20.522], [9.798, 4.448, 24.442], [5.988, 4.458, 22.918], [9.803, 7.951, 24.449], [8.651, 2.699, 24.018], [4.986, 0.957, 19.054], [1.131, 2.595, 18.803], [3.916, 6.971, 16.167], [3.403, 2.706, 24.02], [7.955, 9.55, 16.946], [2.107, 4.456, 24.394], [10.125, 9.699, 22.631], [2.549, 9.592, 20.418], [6.261, 2.696, 18.765], [11.242, 7.951, 22.923], [11.238, 4.451, 22.919], [2.154, 9.694, 22.441], [8.654, 6.2, 24.021], [11.507, 1.044, 20.864], [7.633, 9.669, 20.29], [4.555, 7.958, 24.451], [2.424, 2.699, 20.417], [6.273, 4.396, 20.798], [8.78, 0.974, 20.612], [3.769, 9.802, 18.675], [7.402, 9.697, 22.437], [7.362, 7.951, 24.394], [4.807, 4.436, 18.863], [11.479, 4.404, 20.679], [7.357, 4.454, 24.392], [3.403, 6.206, 24.024], [3.591, 0.906, 20.604], [2.15, 2.699, 22.436], [9.064, 2.578, 18.624], [10.377, 4.317, 18.738], [7.401, 6.201, 22.436], [11.244, 6.27, 18.775], [2.151, 6.2, 22.438], [4.278, 0.944, 16.801], [3.224, 9.815, 15.058], [4.549, 0.957, 24.442], [10.123, 2.698, 22.628], [9.136, 9.96, 18.609], [2.112, 7.95, 24.399], [2.108, 0.956, 24.393], [6.562, 9.946, 18.542], [7.457, 6.176, 20.314], [11.452, 8.026, 20.712], [11.239, 0.95, 22.919], [5.626, 7.497, 13.74], [11.308, 10.323, 14.258], [1.28, 6.438, 14.87], [2.141, 6.308, 16.724], [8.27, 6.404, 16.226], [5.064, 6.064, 14.786], [2.432, 2.898, 14.926], [1.558, 8.19, 17.181], [1.351, 4.413, 17.108], [3.693, 2.574, 18.794], [3.482, 7.851, 20.454], [7.746, 6.15, 12.001], [2.6, 2.836, 16.892], [1.418, 0.983, 16.679], [4.285, 4.082, 16.9], [10.459, 8.303, 13.287], [9.191, 6.326, 14.435], [8.734, 7.768, 19.832], [4.924, 10.836, 14.912], [2.591, 9.99, 17.001], [8.91, 10.19, 15.148], [7.343, 3.194, 16.602], [9.128, 0.719, 10.623], [7.749, 8.245, 13.132], [6.385, 8.005, 20.75], [3.581, 8.343, 11.551], [6.872, 8.04, 16.397], [5.075, 7.807, 18.336], [8.894, 4.08, 12.532], [6.259, 0.877, 20.708]]}, "run_times": ["melt and quench of 2 cells with the learned potential PET-MAD, 64 runs (174 atoms): 2,868 to 5,263 s each on 4 vCPUs (AMD EPYC, Intel Xeon).", "r²SCAN relaxation, 127 runs (174 atoms): 126 to 1,047 s each on 16 vCPUs (AMD EPYC, Intel Xeon).", "HSE06 single point, 4 runs (174 atoms): 421 to 773 s each on 16 vCPUs (AMD EPYC)."]}